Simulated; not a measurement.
{"what": "The passage of one Ca atom through monolayer 1H-MoS₂ with one S vacancy in the upper face.", "series": ["Metals through monolayer 1H-MoS₂ with one S vacancy in the upper face (the metal changes)", "Ca through openings in monolayer 1H-MoS₂ (the opening changes)", "Ca through sheets with one chalcogen vacancy in the upper face (the sheet changes)"], "method": "Plane-wave PAW DFT in our DFT code, with a smooth cutoff about 450 eV, Gaussian smearing of 0.01 eV, a dipole correction and a search for lower electronic states at each minimum and top. Structures, and every value that names no other method, are from r²SCAN+rVV10 on Γ alone, at its own lattice constant. The values of HSE06+rVV10, rev-vdW-DF2, RPBE are single points at those structures, and not their own minima or saddles. HSE06's rVV10 has our DFT code's own fitted damping. RPBE has no dispersion. Each value under energies includes the change that r²SCAN+rVV10 gave on a Γ-centred 3×3 k-mesh. The periodic cell is neutral, with one guest, and the sheet free-standing, with no substrate, metal film or field. Energies are static, with no zero-point or thermal terms, and with collinear spin and no spin–orbit coupling.", "search": "The learned potential PET-MAD-S 1.6 proposed the structures: it dropped the atom on up to ten spots of each face (or of one, where they're alike) and put it at 16 random places in the sheet, all within 2.4 Å of the defect's middle, and relaxed 14 ways through, of which 3 had their minima relaxed in DFT. The minima and tops given here were then relaxed in r²SCAN+rVV10, with every atom free and the cell fixed, the tops by a climbing elastic band. The atom was also dropped into the widest channel in r²SCAN+rVV10 itself. The path is the lowest over all those hops, which may be joined through copies by symmetry. Hops that looked far lower than the highest weren't climbed. No path was tried on which the atom stays behind in place of one of the sheet's, so a lower route may exist.", "lab_check": "The barriers are unchecked, as we found no measured one for a metal's passage through a known opening. Against related measurements, mostly on supported sheets or bulk crystals, r²SCAN+rVV10 missed two of our marks. Taking a top under the free atom's energy plus 0.3 eV as passable, it gave 4 of 5 reported outcomes (3 of them inferred with DFT's help), but not the only one that was blocked, Au at bilayer silica. For K on graphene it gave a binding 46% (0.46 eV) stronger, and a height just over 7% lower, than those on graphite, against marks of 25% and 7%. It met our marks on 6 bond lengths in graphene's holes (1.2% off on average; 4 are EXAFS fits of N-doped carbon powders) and on adatoms' sites and magnetism (5 of 6 right, but not Co's site).", "known_errors": "The search can miss a lower path or minimum. A second one, with other random starts and twice the effort, moved 5 of 58 random cases' barriers by over 0.1 eV: one down by 0.4 eV (53%), and four up by 8 to 14%. Another learned potential led DFT to a barrier over 0.1 eV lower in 2 of 27 (by 4 to 5%), and to such a deeper minimum in 1 of 28 (by 7% of its binding). Cells about twice as large moved 10 barriers by 0.05 eV on average (1.5% of their mean, but 45% of the smallest), and their binding energies by up to 7%, though the cases that depend most on the k-mesh weren't among them. In 4 cases VASP, on the same structures, differed by up to 0.02 eV in the barrier (at most 8%) and up to 0.13 eV in the binding energy (29% of that one).", "definitions": "A minimum counts if the guest has pulled none of the sheet's atoms from its place and lies within 3.2 Å of the defect's axis, or else only where no other was found. A landing is the lowest such one that an atom dropped from that side relaxed into, which can lie within the sheet, or at which the proposed paths stopped at over 2.1 Å from the middle on that side, if the way from there has the same top. A barrier is the path's top over that landing, so it leaves out the energy to get away again afterwards. The binding energy is the free atom's and the empty sheet's, less that of the deepest minimum that counts, which needn't lie on the path. A height is over the sheet's middle plane, as that lies about the atom. The solid metal is fcc Ca.", "doubts": ["Some of these results are doubtful; see the notes after them."], "empty_sheet": {"cell": "Mo27S53", "unstrained_lattice_constant_A": 3.172, "faces_are_alike": false, "widest_straight_channel_radius_to_the_nuclei_A": 1.76, "cell_moment_muB": {"r²SCAN+rVV10": 0.0, "HSE06+rVV10": 0.0, "rev-vdW-DF2": 0.0, "RPBE": 0.0}, "highest_filled_and_lowest_empty_level_from_the_upper_vacuum_eV": {"r²SCAN+rVV10": [-6.08, -4.83], "HSE06+rVV10": [-6.37, -4.65]}, "about": "This is the lowest form that was found from starts near the plain cut. One whose atoms have hopped to other sites could be lower.", "largest_move_as_the_opening_relaxed_A": 0.1}, "free_atom_moment_muB": {"r²SCAN+rVV10": 0.0, "HSE06+rVV10": 0.0, "rev-vdW-DF2": 0.0, "RPBE": 0.0}, "energies": {"barrier_from_above_eV": {"r²SCAN+rVV10": 7.48, "HSE06+rVV10": 7.56, "rev-vdW-DF2": 7.16, "RPBE": 7.22}, "barrier_from_below_eV": {"r²SCAN+rVV10": 6.33, "HSE06+rVV10": 6.44, "rev-vdW-DF2": 5.98, "RPBE": 6.01}, "binding_energy_eV": {"r²SCAN+rVV10": 4.25, "HSE06+rVV10": 4.22, "rev-vdW-DF2": 3.6, "RPBE": 3.08}, "top_over_the_free_atom_eV": {"r²SCAN+rVV10": 3.23, "HSE06+rVV10": 3.34, "rev-vdW-DF2": 3.56, "RPBE": 4.13}, "deepest_minimum_over_the_solid_metal_eV": {"r²SCAN+rVV10": -2.01}, "top_over_the_solid_metal_eV": {"r²SCAN+rVV10": 5.47}, "deepest_minimum_over_an_adatom_on_the_perfect_sheet_eV": {"r²SCAN+rVV10": -2.49, "HSE06+rVV10": -2.67, "rev-vdW-DF2": -2.25, "RPBE": -2.33}, "top_over_an_adatom_on_the_perfect_sheet_eV": {"r²SCAN+rVV10": 4.99, "HSE06+rVV10": 4.88, "rev-vdW-DF2": 4.91, "RPBE": 4.88}}, "agreement": {"barrier_from_above": "The 4 functionals span 0.40 eV (5% of r²SCAN+rVV10's value), and agree on the sign.", "binding_energy": "The 4 functionals span 1.17 eV (28% of r²SCAN+rVV10's value), and agree on the sign.", "top_over_the_free_atom": "The 4 functionals span 0.90 eV (28% of r²SCAN+rVV10's value), and agree on the sign."}, "rates": {"about": "log₁₀ of the passages a second of an atom at the upper landing, by Arrhenius's law with an assumed, and not calculated, attempt frequency of 10¹³ per second. It leaves out getting away on the far side, and the atom's leaving by easier ways.", "at_100_C": {"r²SCAN+rVV10": -88.0, "HSE06+rVV10": -89.1, "rev-vdW-DF2": -83.7, "RPBE": -84.5, "spread_in_decades": 5.4}, "at_400_C": {"r²SCAN+rVV10": -43.0, "HSE06+rVV10": -43.6, "rev-vdW-DF2": -40.6, "RPBE": -41.1, "spread_in_decades": 3.0}}, "landing_from_above": {"height_A": 2.53, "nearest_neighbours_A": {"Mo": [3.13, 3.13, 3.13]}, "guest_hirshfeld_moment_muB": 0.16, "guest_bader_charge_e": 1.48, "largest_move_of_a_sheet_atom_A": 0.1, "cell_moment_muB": {"r²SCAN+rVV10": 2.0, "HSE06+rVV10": 2.0, "rev-vdW-DF2": 2.0, "RPBE": 2.0}, "highest_filled_and_lowest_empty_level_from_the_upper_vacuum_eV": {"r²SCAN+rVV10": [-4.91, -4.08], "HSE06+rVV10": [-5.32, -3.87]}}, "landing_from_below": {"height_A": -3.26, "nearest_neighbours_A": {"S": [2.55, 2.59, 2.59]}, "guest_hirshfeld_moment_muB": 0.01, "guest_bader_charge_e": 1.52, "largest_move_of_a_sheet_atom_A": 0.12, "cell_moment_muB": {"r²SCAN+rVV10": 2.0, "HSE06+rVV10": 2.0, "rev-vdW-DF2": 2.0, "RPBE": 2.0}, "highest_filled_and_lowest_empty_level_from_the_upper_vacuum_eV": {"r²SCAN+rVV10": [-5.14, -4.41], "HSE06+rVV10": [-5.61, -4.28]}}, "top_of_the_path": {"height_A": -0.77, "nearest_neighbours_A": {"S": [2.48, 2.48, 2.53, 2.78], "Mo": [2.81, 2.88, 3.0, 3.19]}, "guest_hirshfeld_moment_muB": 0.14, "guest_bader_charge_e": 1.29, "sheet_bonds_opened": ["Mo–S from 2.37 to 5.06 Å", "Mo–S from 2.39 to 4.09 Å", "Mo–S from 2.43 to 3.86 Å"], "sheet_bonds_made": ["Mo–S from 4.06 to 2.53 Å"], "largest_move_of_a_sheet_atom_A": 2.01, "cell_moment_muB": {"r²SCAN+rVV10": 2.0, "HSE06+rVV10": 2.0, "rev-vdW-DF2": 0.0, "RPBE": 2.0}, "highest_filled_and_lowest_empty_level_from_the_upper_vacuum_eV": {"r²SCAN+rVV10": [-5.67, -5.32], "HSE06+rVV10": [-5.97, -5.19]}, "energy_of_bending_the_sheet_alone_eV": 7.99}, "path": {"about": "From above to below, in r²SCAN+rVV10, without the finer mesh. Energies count from the landing from above, and the images' include the smearing's entropy.", "steps": [{"minimum_eV": 0.0, "height_A": 2.53, "nearest_neighbours_A": {"Mo": [3.13, 3.13, 3.13]}}, {"hop": "climbed", "top_eV": 7.45, "images_height_A": [2.53, 2.58, 2.69, 0.99, -0.77, -2.05, -3.41, -3.34, -3.25], "images_eV": [0.0, 4.12, 5.05, 6.63, 7.45, 6.92, 4.83, 1.28, 1.25], "images_cell_moment_muB": [2.0, 0.0, 0.0, 2.0, 2.0, 0.0, 0.0, 0.0, 0.0]}, {"minimum_eV": 1.14, "height_A": -3.26, "nearest_neighbours_A": {"S": [2.55, 2.59, 2.59]}}], "crosses_this_far_from_the_axis_A": 1.4, "higher_paths_tops_eV": [7.8, 8.71]}, "structures": {"about": "Cartesian positions in Å, from r²SCAN+rVV10, of the guest and of 24 of the sheet's atoms about its way.", "cell": [[14.276, 8.242, 0.0], [-14.276, 8.242, 0.0], [0.0, 0.0, 17.0]], "empty": ["Mo 3.14 -1.81 -0.03", "Mo 1.53 0.89 -0.08", "S 3.08 0.00 1.52", "S 3.16 0.02 -1.60", "Mo -1.53 0.89 -0.08", "S 0.00 0.00 -1.65", "S -1.54 2.67 1.52", "S -1.60 2.73 -1.60", "Mo 0.00 3.63 -0.03", "S 1.54 2.66 1.52", "S 1.60 2.73 -1.60", "Mo -1.58 -4.56 0.00", "S 0.00 -5.48 1.57", "S 0.00 -5.50 -1.54", "Mo -3.14 -1.81 -0.03", "S -1.54 -2.66 1.52", "S -1.56 -2.75 -1.60", "Mo 1.58 -4.56 0.00", "Mo 0.00 -1.77 -0.08", "S 1.54 -2.66 1.52", "S 1.56 -2.75 -1.60", "Mo -4.74 0.92 0.00", "S -3.08 0.00 1.52", "S -3.16 0.02 -1.60"], "landing_from_above": ["Ca 0.00 0.00 2.38", "Mo 3.16 -1.83 -0.05", "Mo 1.57 0.91 -0.17", "S 3.05 0.00 1.50", "S 3.22 -0.01 -1.63", "Mo -1.57 0.91 -0.17", "S 0.00 0.00 -1.72", "S -1.52 2.64 1.50", "S -1.60 2.79 -1.63", "Mo 0.00 3.65 -0.05", "S 1.52 2.64 1.50", "S 1.60 2.79 -1.63", "Mo -1.58 -4.56 0.00", "S 0.00 -5.47 1.57", "S 0.00 -5.50 -1.54", "Mo -3.16 -1.83 -0.05", "S -1.53 -2.64 1.50", "S -1.62 -2.78 -1.63", "Mo 1.58 -4.56 0.00", "Mo 0.00 -1.82 -0.17", "S 1.53 -2.64 1.50", "S 1.62 -2.78 -1.63", "Mo -4.74 0.91 0.00", "S -3.05 0.00 1.50", "S -3.22 -0.01 -1.63"], "landing_from_below": ["Ca -1.56 -0.90 -3.35", "Mo 3.17 -1.82 -0.04", "Mo 1.62 0.93 -0.12", "S 3.09 0.00 1.52", "S 3.23 0.00 -1.61", "Mo -1.58 0.92 -0.16", "S 0.08 0.05 -1.64", "S -1.53 2.64 1.49", "S -1.59 2.80 -1.63", "Mo 0.01 3.65 -0.04", "S 1.55 2.67 1.52", "S 1.62 2.80 -1.61", "Mo -1.59 -4.60 -0.02", "S 0.00 -5.47 1.56", "S 0.01 -5.53 -1.54", "Mo -3.18 -1.84 -0.07", "S -1.54 -2.67 1.47", "S -1.61 -2.85 -1.64", "Mo 1.58 -4.56 -0.01", "Mo 0.01 -1.83 -0.16", "S 1.52 -2.65 1.49", "S 1.63 -2.78 -1.63", "Mo -4.78 0.92 -0.02", "S -3.08 0.00 1.47", "S -3.27 0.03 -1.64"], "top_of_the_path": ["Ca -0.36 -1.38 -0.69", "Mo 3.20 -1.80 0.34", "Mo 1.51 1.16 -0.22", "S 2.94 0.24 1.54", "S 3.13 -0.07 -1.46", "Mo -1.59 1.21 -0.43", "S 0.02 0.64 -2.09", "S -1.55 2.75 1.36", "S -1.69 3.07 -1.80", "Mo -0.02 3.78 -0.15", "S 1.46 2.81 1.46", "S 1.66 2.96 -1.70", "Mo -1.65 -4.68 -0.09", "S -0.05 -5.45 1.63", "S -0.05 -5.62 -1.63", "Mo -3.28 -1.87 -0.24", "S -1.62 -2.74 1.38", "S -1.89 -3.01 -1.87", "Mo 1.64 -4.98 -0.08", "Mo 0.72 -3.07 1.27", "S 2.22 -2.35 2.69", "S 1.60 -2.87 -0.99", "Mo -4.74 0.92 -0.13", "S -2.94 0.04 1.24", "S -3.22 0.03 -1.80"]}, "notes_on_the_results": {"doubts": ["One end of the highest band was in another electronic state than its minimum, and 0.11 eV from it."]}, "run_times": ["relaxation with r²SCAN+rVV10 in our DFT code (3 atoms): 6 s on 8 vCPUs (AMD EPYC).", "starting structures, relaxed by the learned potential PET-MAD-S 1.6 (80 atoms): 50 s on 4 vCPUs (AMD EPYC).", "r²SCAN+rVV10 relaxations in our DFT code, with searches for lower electronic states, 21 runs (80 to 81 atoms): 90 to 957 s each on 16 vCPUs (AMD EPYC, Intel Xeon).", "a search for resting places and paths, by the learned potential PET-MAD-S 1.6 (81 atoms): 852 s on 8 vCPUs (Intel Xeon).", "r²SCAN+rVV10 climbing elastic band in our DFT code, with a search for lower electronic states at its top, 3 runs (81 atoms): 1,697 to 2,669 s each on 16 vCPUs (AMD EPYC, Intel Xeon).", "single points in our DFT code, with searches for lower electronic states, by r²SCAN+rVV10, rev-vdW-DF2, RPBE, 5 runs (1 to 81 atoms): 50 to 4,153 s each on 16 vCPUs (AMD EPYC).", "HSE06+rVV10 single point in our DFT code, started from r²SCAN+rVV10's, with searches for lower electronic states, 3 runs (81 atoms): 3,895 to 5,914 s each on 16 vCPUs (Intel Xeon).", "single points in our DFT code, with searches for lower electronic states, by r²SCAN+rVV10 (80 atoms): 291 s on 16 vCPUs (AMD EPYC).", "HSE06+rVV10 single point in our DFT code, started from r²SCAN+rVV10's, with searches for lower electronic states (1 atoms): 21 s on one H100.", "HSE06+rVV10 single point in our DFT code, started from r²SCAN+rVV10's, with searches for lower electronic states (80 atoms): 40 s on one H200.", "r²SCAN+rVV10 relaxation of the solid metal in our DFT code (1 atoms): 23 s on 8 vCPUs (AMD EPYC)."]}